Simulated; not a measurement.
{"formula": "WMo", "space_group": "Fd-3m", "property": "Raman spectrum", "method": {"name": "harmonic modes at Γ, from force constants by perturbation theory in r²SCAN", "program": "The DFT code, with our own scripts for the modes and their symmetries", "known_error": "In our tests on 8 metals, half of 23 measured Raman lines were met within 2.1%, but three were 13 to 15% off."}, "notes": ["The lines' areas aren't calculated.", "The k-points can move a metal's low modes far: in our tests a denser mesh raised one by half in one metal, and made a large imaginary one real in another.", "The values leave out spin–orbit coupling."], "caution": "Some of these results are doubtful; see the notes after them.", "values": {"lines_allowed_by_symmetry": 2, "strongest_line_cm-1": null, "strongest_line_percent_of_area": null, "strongest_line_efficiency_1e-9_per_cm_per_sr": null, "total_efficiency_1e-9_per_cm_per_sr": null, "lines": [{"frequency_cm-1": 174, "symmetry": "T2g", "kinetic_energy_and_motion": "W 97%"}, {"frequency_cm-1": 218, "symmetry": "T2g", "kinetic_energy_and_motion": "Mo 97%"}], "optical_modes_by_where_symmetry_allows_them": {"Raman": "2T2g", "infrared": "T1u"}}, "structure": {"origin_choice": 2, "cell": {"a": 6.32}, "sites": [["W", "8a", 0.125, 0.125, 0.125], ["Mo", "8b", 0.375, 0.375, 0.375]], "relaxed_in": "r²SCAN", "starting_structure": "an ordered model of a disordered alloy, made by putting other elements into a structure from the Materials Project or the Crystallography Open Database and relaxing it with the learned potential PET-OMat"}, "ground_state": {"method": "r²SCAN", "program": "dft", "energy_above_hull_meV_per_atom": 7, "magnetic_order": "none"}, "notes_on_the_results": {"notes": ["In r²SCAN the crystal has no gap, so any laser would be in resonance.", "A separate calculation of its harmonic spectrum, by frozen waves, found no imaginary mode at its own wavevectors.", "The remaining notes are on the crystal's structure and ground state.", "The crystal lies 7 meV per atom above another structure of this formula, one from OQMD in space group Pm-3m."]}, "run_times": {"this_property": ["r²SCAN DFPT Γ-point phonons with their ground state (4 atoms, 15×15×15 k-mesh): 54 s on 16 vCPUs (AMD EPYC)."]}}